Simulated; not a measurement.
{"title": "Later ligand exchange, on hydroxylated hexagonal La₂O₃(0001), with 10.0 OH per nm²: first Ti(NMe₂)₄ binds at O–H and loses NMe₂ as HNMe₂; and in this step the grafted group loses NMe₂ as HNMe₂ to another O–H", "sort": "later ligand exchange", "process": "Steps of this sort occur in a precursor's half-cycle of atomic layer deposition. These molecules and this surface are one of many combinations that were calculated for comparison, and need not be a working process.", "equation": "O–H* + O–Ti(NMe₂)₃* → (O)₂Ti(NMe₂)₂* + HNMe₂", "notation": "A star marks what is bound to the surface. The atoms before a grafted atom count the surface's hydrogens that its ligands have taken, and it may be bonded to more. NMe₂ is dimethylamido.", "surface": "hydroxylated hexagonal La₂O₃(0001), with 10.0 OH per nm², carrying the product of O–H* + Ti(NMe₂)₄ → O–Ti(NMe₂)₃* + HNMe₂. Its Ti atom is bonded to one O and one OH of the face's own", "molecules": ["Ti(NMe₂)₄, tetrakis(dimethylamido)titanium (TDMAT)", "HNMe₂, dimethylamine"], "series": [{"series": "on several surfaces: first Ti(NMe₂)₄ binds at X–H and loses NMe₂ as HNMe₂; and in this step the grafted group loses NMe₂ as HNMe₂ to another X–H", "what_changes": "the surface", "here": "hydroxylated hexagonal La₂O₃(0001), with 10.0 OH per nm²"}, {"series": "on hydroxylated hexagonal La₂O₃(0001), with 10.0 OH per nm²: first M(NMe₂)₄ binds at O–H and loses NMe₂ as HNMe₂; and in this step the grafted group loses NMe₂ as HNMe₂ to another O–H", "what_changes": "the central atom M", "here": "Ti"}, {"series": "on hydroxylated hexagonal La₂O₃(0001), with 10.0 OH per nm²: first TiL₄ binds at O–H and loses L as HL; and in this step the grafted group loses L as HL to another O–H", "what_changes": "the ligand L", "here": "NMe₂"}, {"series": "on hydroxylated hexagonal La₂O₃(0001), with 10.0 OH per nm²: Ti(NMe₂)₄ loses one NMe₂ after another, the first as it arrives from the gas", "what_changes": "the number of ligands already lost", "here": 1}], "method": {"slab": "The slab was cut from the bulk crystal, with 2 layers of five planes, of which the lowest is held. Water was split on it, at places that were sought with the learned potential PET-MAD and ranked in r²SCAN+rVV10. Its top layer is an oxyhydroxide, with one OH in twelve buried. Its back is bare and relaxed. The cell has r²SCAN+rVV10's own lattice constants. The ending has many forms. This is the lowest that a search found in this cell, and an adsorbate may bring about a lower one. For this record DFT relaxed all but the 45 held atoms of the slab's 135 (La₃₆TiC₆H₂₉N₃O₆₀), in a periodic cell of 11.79 by 11.79 Å at 120° (1.20 nm²) that is 30 Å high.", "dft": "Plane-wave PAW DFT in our DFT code, with a cutoff of 540 eV (around which the plane waves fade out), the Γ point alone, Gaussian smearing of 0.01 eV and a dipole correction. Each gas is one molecule in a box, at the same cutoff. Structures were converged on r²SCAN+rVV10's own forces, to 0.03 eV/Å unless a doubt says otherwise, by our optimiser, in which a learned potential only chooses the next point. Each energy is then a single point with a search for lower electronic states, magnetic ones included. The values in HSE06-D3(BJ), rev-vdW-DF2, RPBE and ωB97M-V are such single points on r²SCAN+rVV10's structures, and not those methods' own minima or saddles. RPBE has no dispersion term, so can put a state that dispersion binds, as it does a large adsorbed molecule, far too high.", "search": "Paths were searched with the potential PET-MAD (PET-MAD-S 1.6, learned from r²SCAN without spin), with D3(BJ) added. From 27 choices of reacting atoms it relaxed 218 poses with the bonds half made, tried to climb from 32 of them to saddles, and drove the bonds from 20 other starts, and found 43 paths, repeats included. The choices were of these sorts: at an OH bonded to two La and one Ti, with that group's own hydrogen; at an OH bonded to three La, with that group's own hydrogen; at an OH bonded to two La and one Ti, with the proton of a neighbour, an OH bonded to three La; at an OH bonded to three La, with the proton of a neighbour, an OH bonded to three La. A second learned potential made 188 further searches for saddles. 6 of the lowest paths were then tried in DFT. The record gives one that runs downhill from the gas if there is one, and otherwise the lowest, preferring those without side reactions. Each saddle has a negative curvature in DFT, and was followed down on both sides. A lower path, or another reaction altogether, may exist.", "zero_point_terms": "They are harmonic, from the vibrations of 14 atoms at and around the reacting bonds, with all the others held. Each is for r²SCAN+rVV10's own states, and needn't suit a method whose value is between others. None is given for a value whose free molecule isn't wholly among those atoms.", "warnings": "The optimiser's points go through the program's interface for dynamics, which can warn of a trajectory's energy whenever the search jumps to an unrelated structure. A real change of electronic state at a given structure shows against its single point, and is then listed as a doubt."}, "known_errors": ["This sort of step missed our check against measurements. Against 4 measured apparent activation energies, of silanes with silica's OH and of water with Al–CH₃, with zero-point terms added, r²SCAN+rVV10 was off by 0.27 eV on average (31% of their mean size), and too low in 2. On the same structures the error was 0.26 eV (30%) in HSE06-D3(BJ), 0.28 eV (33%) in rev-vdW-DF2, 0.48 eV (56%) in RPBE. Of 5 differences over 0.3 eV between those cases, r²SCAN+rVV10 had the right sign in 3, and was off by 0.45 eV (55%) on average. One reference was measured in supercritical CO₂, and one is our slope through two measured rates. No barrier of a metal precursor, or on a nitride, was checked. As a rough test of energies, one molecule's ligand exchanges in r²SCAN+rVV10 released this share of a whole cycle's measured heat, which includes the film's condensation: 72% for Al₂O₃.", "In 97 random steps of this kind, searched with one potential, a second search with twice the tries found a path more than 0.1 eV lower, or one with no barrier, in 16, where barriers averaged 0.9 eV. Three slower ones hadn't ended, and neither search can find a mechanism that wasn't among its routes.", "On our structures, mostly of non-metals, VASP's single points repeated 133 of r²SCAN+rVV10's barriers to 0.008 eV on average (1% of their mean size), and 159 reaction energies to 0.012 eV (1%). A finer k-mesh moved such values by under 0.01 eV on average (under 1%), and by 0.17 eV at most.", "Energies are electronic ones, extrapolated to no smearing, with no zero-point, thermal or entropy terms and no spin–orbit coupling. They hold for this slab and coverage, and the slab's size wasn't varied for this case."], "doubts": ["Some of these results are doubtful; see the notes after them."], "reacting_bonds": {"site_and_mechanism": "at an OH bonded to two La and one Ti, with the proton of a neighbour, an OH bonded to three La", "bonds_to_form": ["H107–N128"], "bonds_to_break": ["O87–H107"], "bonds_free_to_break_or_stay": ["Ti108–N128"]}, "outcome": "One saddle was found on the path.", "values": [{"quantity": "barrier", "definition": "The energy of the saddle less that of the surface before the step.", "eV": {"r²SCAN+rVV10": 0.18, "HSE06-D3(BJ)": 0.25, "rev-vdW-DF2": 0.13, "RPBE": 0.18, "ωB97M-V": 0.33}, "agreement": "The slab's 4 methods with dispersion span 0.20 eV, or 111% of r²SCAN+rVV10's value.", "zero_point_term_to_add_eV": {"r²SCAN+rVV10": -0.1}}, {"quantity": "reverse barrier", "definition": "The energy of the saddle less that of the path's end.", "eV": {"r²SCAN+rVV10": 0.12, "HSE06-D3(BJ)": 0.11, "rev-vdW-DF2": 0.14, "RPBE": 0.23, "ωB97M-V": 0.17}, "agreement": "The slab's 4 methods with dispersion span 0.06 eV, or 50% of r²SCAN+rVV10's value.", "zero_point_term_to_add_eV": {"r²SCAN+rVV10": -0.15}}, {"quantity": "reaction energy", "definition": "The energy of the products apart less that of the surface before the step. It's negative where the step releases energy. The surface after was relaxed from this path's end, and may not be in its lowest form.", "eV": {"r²SCAN+rVV10": 0.06, "HSE06-D3(BJ)": 0.0, "rev-vdW-DF2": -0.07, "RPBE": -1.12, "ωB97M-V": 0.0}, "agreement": "The slab's 4 methods with dispersion disagree on the sign, and span 0.13 eV. RPBE, without dispersion, has the opposite sign to r²SCAN+rVV10."}, {"quantity": "reaction energy before anything leaves", "definition": "The energy of the path's end less that of the surface before the step.", "eV": {"r²SCAN+rVV10": 0.06, "HSE06-D3(BJ)": 0.14, "rev-vdW-DF2": -0.01, "RPBE": -0.06, "ωB97M-V": 0.16}, "agreement": "The slab's 4 methods with dispersion lie on both sides of zero, and span 0.17 eV. RPBE, without dispersion, has the opposite sign to r²SCAN+rVV10.", "zero_point_term_to_add_eV": {"r²SCAN+rVV10": 0.05}}, {"quantity": "desorption energy of what leaves", "definition": "The energy of the products apart less that of the path's end. It includes the surface's relaxation afterwards, and no barrier to it was searched for.", "eV": {"r²SCAN+rVV10": 0.0, "HSE06-D3(BJ)": -0.14, "rev-vdW-DF2": -0.06, "RPBE": -1.07, "ωB97M-V": -0.16}, "agreement": "The slab's 4 methods with dispersion span 0.16 eV."}], "rate_constants": {"about": "log₁₀ of rates in s⁻¹ over one saddle at one site, by harmonic transition-state theory. Each takes its method's energies, and r²SCAN+rVV10's quantum vibrations of the atoms that the zero-point terms cover, with those under 50 cm⁻¹ raised to that. The spread is that of the methods with dispersion. It isn't the whole error, since tunnelling, other paths, anharmonic motion and the other atoms' entropy are left out. None is given where a barrier is too low for the theory, or from a molecule that the method binds by under 3kT. They haven't been checked against measurements, and aren't rates of growth or etching.", "tables": [{"of": "From the surface before the step over the saddle.", "rates": [{"celsius": 100, "log10_per_second": {"r²SCAN+rVV10": 11.5, "HSE06-D3(BJ)": 10.6, "rev-vdW-DF2": null, "RPBE": 11.6, "ωB97M-V": 9.6}}, {"celsius": 200, "log10_per_second": {"r²SCAN+rVV10": 11.8, "HSE06-D3(BJ)": 11.0, "rev-vdW-DF2": null, "RPBE": 11.9, "ωB97M-V": 10.3}}, {"celsius": 300, "log10_per_second": {"r²SCAN+rVV10": 12.0, "HSE06-D3(BJ)": 11.4, "rev-vdW-DF2": null, "RPBE": 12.0, "ωB97M-V": 10.7}}, {"celsius": 400, "log10_per_second": {"r²SCAN+rVV10": 12.1, "HSE06-D3(BJ)": 11.6, "rev-vdW-DF2": null, "RPBE": 12.2, "ωB97M-V": 11.0}}]}]}, "notes": ["A separate search over sites and conformers found no product of this equation alone that lies more than 0.05 eV below this path's."], "states": {"about": "All of these are r²SCAN+rVV10's, unless a key names another method. An atom's number is its place in the cell, and a bonded neighbour is any atom within about 1.3 times the sum of the covalent radii, which at a saddle can be a mere contact. Energies count from the surface before the step, with any arriving gas far away. An imaginary wavenumber is from DFT's curvature along a direction that the optimiser's model gave, so its size is a lower limit. Stiff vibrations are the harmonic ones above 1300 cm⁻¹, of the atoms around the reacting bonds alone. A slab's gap and edges are those of the whole thin slab at its k-points, surface states and underside included, so they aren't the material's own. Where a molecule has no bound empty level, its LUMO is a state of its box. The dipole is the whole cell's, and is positive where its positive end is on top.", "in_order": [{"state": "the surface before the step", "is": "a minimum", "energy_eV": 0.0, "lengths_Å": {"H107–N128": 1.95, "O87–H107": 0.99, "Ti108–N128": 2.05}, "stiff_vibrations_per_cm": [3312, 3785], "bonded_neighbours_Å": {"O87": "H107 0.99, La78 2.48, La79 2.51, La75 2.61", "H107": "O87 0.99", "Ti108": "O93 1.79, O100 2.12, N119 1.96, N110 1.98, N128 2.05", "N128": "C129 1.45, C127 1.45, Ti108 2.05"}, "bader_charges_e": {"O87": -1.34, "H107": 0.57, "Ti108": 2.17, "N128": -1.2}, "gap_eV": {"r²SCAN+rVV10": 2.93, "HSE06-D3(BJ)": 3.79}, "band_edges_from_the_vacuum_eV": {"r²SCAN+rVV10": {"highest_filled": -4.34, "lowest_empty": -1.41}, "HSE06-D3(BJ)": {"highest_filled": -4.91, "lowest_empty": -1.13}}, "dipole_e_Å": 0.35}, {"state": "the path's start", "is": "a minimum", "energy_eV": 0.0, "lengths_Å": {"H107–N128": 1.93, "O87–H107": 0.99, "Ti108–N128": 2.05}}, {"state": "the saddle", "is": "a saddle", "energy_eV": 0.18, "lengths_Å": {"H107–N128": 1.29, "O87–H107": 1.24, "Ti108–N128": 2.19}, "angles_deg": {"O87–H107–N128": 178, "Ti108–N128–H107": 108}, "imaginary_wavenumber_per_cm": 875, "stiff_vibrations_per_cm": [1477, 1519, 3743], "bonded_neighbours_Å": {"O87": "H107 1.24, La78 2.42, La79 2.46, La75 2.51", "H107": "O87 1.24, N128 1.29", "Ti108": "O93 1.75, O100 2.07, N119 1.96, N110 1.98, N128 2.19", "N128": "H107 1.29, C129 1.46, C127 1.46, Ti108 2.19"}, "bader_charges_e": {"O87": -1.35, "H107": 0.54, "Ti108": 2.16, "N128": -1.17}, "gap_eV": {"r²SCAN+rVV10": 3.08, "HSE06-D3(BJ)": 4.0}, "dipole_e_Å": 0.5}, {"state": "the path's end", "is": "a minimum", "energy_eV": 0.06, "lengths_Å": {"H107–N128": 1.06, "O87–H107": 1.69, "Ti108–N128": 2.26}, "stiff_vibrations_per_cm": [1387, 1569, 2660, 3676], "bonded_neighbours_Å": {"O87": "La78 2.35, La79 2.40, La75 2.43", "H107": "N128 1.06", "Ti108": "O93 1.74, O100 2.03, N119 1.97, N110 1.97, N128 2.26", "N128": "H107 1.06, C129 1.47, C127 1.47, Ti108 2.26"}, "bader_charges_e": {"O87": -1.35, "H107": 0.48, "Ti108": 2.15, "N128": -1.15}, "gap_eV": {"r²SCAN+rVV10": 3.11, "HSE06-D3(BJ)": 4.05}, "dipole_e_Å": 0.7}, {"state": "the surface after the step", "is": "a minimum", "stiff_vibrations_per_cm": [3778], "bonded_neighbours_Å": {"O87": "H103 0.96, La78 2.48, La79 2.50, La75 2.58", "Ti108": "O100 1.77, O93 1.77, N119 1.97, N110 1.97"}, "bader_charges_e": {"O87": -1.3, "Ti108": 2.13}, "gap_eV": {"r²SCAN+rVV10": 3.32, "HSE06-D3(BJ)": 3.94}, "band_edges_from_the_vacuum_eV": {"r²SCAN+rVV10": {"highest_filled": -4.37, "lowest_empty": -1.05}, "HSE06-D3(BJ)": {"highest_filled": -4.97, "lowest_empty": -1.02}}, "dipole_e_Å": 0.54, "other_bonds_since_the_reactants": "O87–H103 formed, and O100–H103 parted"}, {"state": "the leaving gas", "is": "a molecule of C₂H₇N", "lengths_Å": {"H107–N128": 1.01}, "stiff_vibrations_per_cm": [1477, 3517], "bonded_neighbours_Å": {"H107": "N128 1.01", "N128": "H107 1.01, C129 1.45, C127 1.45"}, "bader_charges_e": {"H107": 0.34, "N128": -1.03}, "homo_lumo_gap_eV": {"r²SCAN+rVV10": 5.15, "HSE06-D3(BJ)": 5.6}}]}, "structures": {"about": "Positions in Å of the reacting groups and the atoms that hold them, with the vacuum along +z. The slab is periodic in its plane, so two bonded atoms may be printed a cell apart. The minima and saddles are r²SCAN+rVV10's.", "the path's start": "La75 1.94 1.32 15.73; La78 5.87 0.80 15.66; La79 3.69 4.56 15.92; O87 4.17 2.24 16.74; O93 7.30 -0.26 17.45; O100 4.67 -0.54 17.61; H107 4.51 2.07 17.65; Ti108 6.30 -0.23 18.93; N110 5.87 -1.95 19.82; N119 7.78 0.24 20.13; C127 3.96 1.46 19.92; N128 5.28 1.51 19.33; C129 5.95 2.71 19.79; H130 3.41 0.57 19.60; H131 3.99 1.45 21.02; H132 3.34 2.34 19.64; H133 7.00 2.73 19.48; H134 5.47 3.62 19.38; H135 5.93 2.82 20.88", "the saddle": "La75 1.98 1.34 15.75; La78 5.81 0.84 15.65; La79 3.71 4.50 15.94; O87 4.13 2.21 16.72; O93 7.23 -0.24 17.53; O100 4.59 -0.55 17.61; H107 4.52 1.95 17.87; Ti108 6.15 -0.16 18.91; N110 5.77 -1.87 19.85; N119 7.45 0.49 20.24; C127 3.83 1.41 19.90; N128 4.98 1.68 19.04; C129 5.61 2.92 19.49; H130 3.27 0.54 19.56; H131 4.13 1.23 20.95; H132 3.14 2.27 19.92; H133 6.45 3.17 18.85; H134 4.90 3.75 19.44; H135 5.97 2.85 20.52", "the path's end": "La75 1.98 1.34 15.75; La78 5.76 0.88 15.68; La79 3.70 4.48 15.90; O87 4.08 2.22 16.62; O93 7.20 -0.27 17.58; O100 4.56 -0.53 17.67; H107 4.54 1.87 18.20; Ti108 6.12 -0.24 18.94; N110 5.77 -1.94 19.87; N119 7.40 0.42 20.29; C127 3.84 1.38 20.08; N128 4.95 1.68 19.17; C129 5.61 2.91 19.58; H130 3.27 0.52 19.72; H131 4.22 1.15 21.08; H132 3.15 2.23 20.17; H133 6.36 3.19 18.84; H134 4.89 3.74 19.66; H135 6.10 2.78 20.55"}, "notes_on_the_results": {"doubts": ["What leaves is still bonded at the path's end (Ti108–N128), yet its leaving costs little or nothing. The surface's rearrangement afterwards probably hides that cost, so the desorption energy and the largest rise may be far too low.", "By the surface after the step, O100–H103 parted too. The equation doesn't show that, and the energies include it."]}, "run_times": ["search for the lowest product with the learned potential PET-MAD and D3(BJ), 2 runs (135 to 145 atoms): 609 to 694 s each on 16 vCPUs (AMD EPYC).", "first guesses at the step's saddles with the learned potential PET-MAD and D3(BJ), 2 runs (135 to 145 atoms): 968 to 1,269 s each on 16 vCPUs (AMD EPYC).", "relaxations with a learned potential, and not DFT, 2 runs (125 to 135 atoms): 24 to 58 s each on one shared H100.", "checks of the proposed structures with the learned potential PET-MAD and D3(BJ), 3 runs (135 to 145 atoms): 84 to 198 s each on 8 vCPUs (AMD EPYC, Intel Xeon).", "r²SCAN+rVV10 relaxation in our DFT code, with the learned potential PET-MAD choosing the steps, 12 runs (108 to 135 atoms): 58 to 475 s each on 16 vCPUs (AMD EPYC, Intel Xeon).", "r²SCAN+rVV10 single point in our DFT code, with a search for lower electronic states, 17 runs (108 to 135 atoms): 65 to 344 s each on 16 vCPUs (AMD EPYC, AMD EPYC 9755, Intel Xeon, Intel Xeon Platinum 8375C).", "r²SCAN+rVV10 relaxation of a molecule in our DFT code, with the learned potential PET-MAD choosing the steps (37 atoms): 52 s on 16 vCPUs (AMD EPYC).", "r²SCAN+rVV10 single point of a molecule in our DFT code, with a search for lower electronic states (37 atoms): 44 s on 16 vCPUs (AMD EPYC).", "relaxations with the learned potential PET-MAD and D3(BJ), 2 runs (125 to 135 atoms): 162 to 196 s each on 16 vCPUs (AMD EPYC, Intel Xeon).", "search for the step's paths with the learned potential PET-MAD and D3(BJ) (135 atoms): 5,041 s on 16 vCPUs (AMD EPYC).", "searches for saddles and their ends with a learned potential, and not DFT, 3 runs (135 atoms): 25 to 248 s each on one shared H100.", "turning groups about their bonds, with no energies: 4 s on 4 vCPUs (AMD EPYC).", "r²SCAN+rVV10 search for saddles and their ends in our DFT code, with the learned potential PET-MAD choosing the steps (135 atoms): 1,121 s on 16 vCPUs (AMD EPYC).", "r²SCAN+rVV10 relaxation of a molecule in our DFT code, with the learned potential PET-MAD choosing the steps, 2 runs (10 atoms): 15 to 26 s each on 8 vCPUs (AMD EPYC).", "r²SCAN+rVV10 single point of a molecule in our DFT code, with a search for lower electronic states, 2 runs (10 atoms): 25 to 29 s each on 8 vCPUs (AMD EPYC, AMD EPYC 9755).", "rev-vdW-DF2 single point of a molecule in our DFT code, with a search for lower electronic states (10 atoms): 20 s on 8 vCPUs (AMD EPYC).", "RPBE single point of a molecule in our DFT code, with a search for lower electronic states (10 atoms): 13 s on 8 vCPUs (AMD EPYC).", "HSE06-D3(BJ) single point of a molecule in our DFT code, with a search for lower electronic states (10 atoms): 24 s on 8 vCPUs (AMD EPYC).", "ωB97M-V single point of a molecule in our DFT code, with a search for lower electronic states (10 atoms): 57 s on 8 vCPUs (AMD EPYC).", "rev-vdW-DF2 single point in our DFT code, with a search for lower electronic states (135 atoms): 71 s on 16 vCPUs (AMD EPYC).", "RPBE single point in our DFT code, with a search for lower electronic states (135 atoms): 74 s on 16 vCPUs (Intel Xeon).", "HSE06-D3(BJ) single point in our DFT code, with a search for lower electronic states (135 atoms): 19 s on one H100.", "ωB97M-V single point in our DFT code, with a search for lower electronic states (135 atoms): 41 s on one H100.", "rev-vdW-DF2 single points on 3 structures in our DFT code, with a search for lower electronic states (135 atoms): 246 s on 16 vCPUs (Intel Xeon 6975P-C).", "RPBE single points on 3 structures in our DFT code, with a search for lower electronic states (135 atoms): 527 s on 16 vCPUs (Intel Xeon).", "HSE06-D3(BJ) single points on 3 structures in our DFT code, with a search for lower electronic states (135 atoms): 876 s on 16 vCPUs (Intel Xeon).", "ωB97M-V single points on 3 structures in our DFT code, with a search for lower electronic states (135 atoms): 3,830 s on 16 vCPUs (AMD EPYC).", "r²SCAN+rVV10 force constants by finite differences in our DFT code, 4 runs (125 to 135 atoms): 557 to 1,609 s each on 16 vCPUs (AMD EPYC).", "r²SCAN+rVV10 force constants by finite differences in our DFT code (10 atoms): 73 s on 8 vCPUs (AMD EPYC)."]}